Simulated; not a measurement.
{"formula": "Cu2GaAlSe4", "space_group": "I-4", "property": "surface energy and band edges", "of": {"face": "(1 0 1)", "terminations": ["Cu, with Se at 0.61 Å, Cu at 1.25 Å, Se at 1.88 Å and Ga at 2.50 Å beneath it as cut", "Se, with Al at 0.63 Å, Se at 1.25 Å and Ga at 1.88 Å beneath it as cut"]}, "method": {"name": "r²SCAN on a slab, with HSE06 for the band edges that are marked so", "program": "dft", "known_error": "In our tests on ten faces, ionisation energies were on average 0.4 eV off in HSE06 and 0.8 in r²SCAN, and up to 1.1 and 1.7 too low (MgO), and seven faces' affinities 0.3 and 0.4 eV off on average, and up to 0.9 and 1.2; the surface energy is untested."}, "notes": ["The cut breaks 8.6 Cu–Se (2.41 Å) and 2.9 Al–Se (2.41 Å) bonds per nm², for the two new faces together.", "The slab's two sides differ, so its energy and stress are their means, and any pair of numbers is in the order of the terminations.", "The slab is bare and stoichiometric. A learned potential (PET-OMat) chose its cut and starting positions, from which r²SCAN relaxed it, with its middle held. A reconstruction may have been missed.", "The remaining notes are on the crystal's structure and ground state.", "r²SCAN puts Cu's and Ag's filled d levels too high, so such a compound's gap is typically 0.6 to 1.1 eV too narrow, and can close."], "caution": "Some of these results are doubtful; see the notes after them.", "structure": {"cell": {"a": 5.603, "c": 11.068}, "sites": [["Cu", "2a", 0, 0, 0], ["Cu", "2c", 0, 0.5, 0.25], ["Ga", "2b", 0, 0, 0.5], ["Al", "2d", 0, 0.5, 0.75], ["Se", "8g", 0.2483, 0.2494, 0.8741]], "relaxed_in": "r²SCAN", "starting_structure": "a calculated one from the Materials Project", "slab": {"atoms": 40, "thickness_A": 25.0, "surface_cell": {"a": 5.6, "b": 6.81, "gamma": 114.3}}}, "values": {"mean_surface_energy_J_per_m2": 0.5, "ionisation_energy_eV": [5.06, 5.28], "electron_affinity_eV": [4.07, 4.3], "ionisation_energy_hse06_eV": [5.64, 5.87], "electron_affinity_hse06_eV": [3.86, 4.09], "mean_tensile_surface_stress_averaged_over_directions_N_per_m": 0.0, "outer_atoms_move_out_from_slab_middle_A": [{"Cu": -0.96}, {"Se": -0.06}]}, "ground_state": {"method": "r²SCAN", "program": "dft", "energy_above_hull_meV_per_atom": 1, "magnetic_order": "none"}, "notes_on_the_results": {"notes": ["Relaxing moves Cu atoms by up to 1.1 Å, so the values are of a face that has rearranged, and may no longer end as it was cut.", "Another cut of this face gives 0.45 J/m², as the mean of its two sides."]}, "run_times": {"this_property": ["The learned potential PET-OMat, first guess at the structure, which DFT may not use (8 atoms): 8 s on 4 vCPUs (Intel Xeon).", "The learned potential PET-OMat, screening and relaxations of candidate slabs, 3 runs (at most 128 atoms): from 31 s (1 face) to 3.5 min (14 faces) on 16 vCPUs (Intel Xeon), summing to 5.6 min.", "r²SCAN single point, 16 runs: from 31 s (24 atoms, 25 k-points, cell with vacuum) to 1.9 min (64 atoms, 16 k-points, cell with vacuum) on 16 vCPUs (AMD EPYC), summing to 16 min.", "r²SCAN single point, 5 runs: from 23 s (8 atoms, 225 k-points) to 40 s (24 atoms, 9 k-points, cell with vacuum) on 4 vCPUs (AMD EPYC), summing to 2.6 min.", "r²SCAN relaxation in a fixed cell, 8 runs (cell with vacuum): from 28 s (24 atoms, 16 k-points, 4 steps) to 2.0 min (64 atoms, 9 k-points, 6 steps) on 16 vCPUs (AMD EPYC), summing to 7.9 min.", "r²SCAN single point with band energies, 4 runs (cell with vacuum): from 83 s (40 atoms, 25 k-points, bands at 20 k-points) to 3.4 min (64 atoms, 16 k-points, bands at 20 k-points) on 16 vCPUs (AMD EPYC), summing to 8.4 min.", "r²SCAN single point with band energies (8 atoms, 5×5×5 k-mesh, bands at 1 k-point): 9 s on 4 vCPUs (AMD EPYC).", "HSE06 single point with band energies (8 atoms, 5×5×5 k-mesh, bands at 1 k-point): 43 s on 16 vCPUs (AMD EPYC).", "HSE06 single point, 3 runs (24 atoms, 9 k-points, cell with vacuum): 9.6 to 11 min each on 16 vCPUs (AMD EPYC), summing to 30 min.", "HSE06 single point (48 atoms, 9 k-points, cell with vacuum): 38 min on 32 vCPUs (AMD EPYC).", "Together these used 39 vCPU-hours.", "These runs were for 4 cuts of its faces together."]}}